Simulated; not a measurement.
{"formula": "CaLa2Ga", "space_group": "Cmcm", "property": "plasma frequency and Fermi velocity", "method": {"name": "r²SCAN", "program": "The DFT code and BoltzTraP2 26.3.1", "known_error": "In our tests on 28 metals, its plasma frequencies missed the measured ones by 13% in the median and were mostly too high, most of all in the magnets Fe and FeSn, at 1.7 and 2.6 times the measured."}, "notes": ["BoltzTraP2 interpolated the bands from 480 irreducible k-points. The sums over the Fermi surface are at 300 K, without spin–orbit coupling. The plasma frequency is Drude's, unscreened. All electrons are taken to have one mean free path λ, which isn't calculated. Correlations that make electrons heavier are left out.", "These are the figures of the magnetic order that is given, and can change much with that order.", "The remaining notes are on the crystal's structure and ground state.", "r²SCAN can give a metal moments that are too large, or that the real one lacks, and can choose the wrong order."], "caution": "The crystal's structure or ground state is in some doubt; see the notes after the results.", "structure": {"cell": {"a": 4.025, "b": 13.635, "c": 9.917}, "sites": [["Ca", "4c", 0, 0.067, 0.25], ["La", "8f", 0, 0.3547, 0.0614], ["Ga", "4c", 0, 0.7377, 0.25]], "relaxed_in": "r²SCAN", "starting_structure": "a calculated one from the Alexandria database"}, "values": {"plasma_frequency_eV": 2.19, "rms_fermi_velocity_1e5_m_per_s": 2.7, "resistivity_times_mean_free_path_1e-16_ohm_m2": 29.8, "lowest_plasma_frequency_eV": 1.22, "highest_plasma_frequency_eV": 2.87, "resistivity_times_mean_free_path_along_best_axis_1e-16_ohm_m2": 18.2, "resistivity_times_mean_free_path_along_worst_axis_1e-16_ohm_m2": 82.6}, "ground_state": {"method": "r²SCAN", "program": "dft", "energy_above_hull_meV_per_atom": 100, "magnetic_order": "antiferromagnetic"}, "notes_on_the_results": {"notes": ["The plasma frequency is 2.87 eV along a, 2.14 along c and 1.22 along b, with a root mean square of 2.19. On their own k-mesh, these sums have 0.85 states per eV and atom at the Fermi level.", "The resistivity times λ is 18.2 × 10⁻¹⁶ Ω m² along a, 29.8 along c and 82.6 along b, with a harmonic mean of 29.8.", "The remaining notes are on the crystal's structure and ground state.", "Started from a learned potential's guess instead, DFT relaxes the crystal into another form, with space group Cmcm and 34.10 Å³ per atom, which is 3 meV per atom lower."]}, "run_times": {"this_property": ["r²SCAN single point with band energies, 7 runs (16 atoms, 160 k-points, spin-polarised): from 53 s (bands at 189 k-points) to 5.6 min (bands at 320 k-points) on 16 vCPUs, summing to 15 min.", "BoltzTraP2, band interpolation and Boltzmann transport, 4 runs (16 atoms): from 3 s (28 bands, 36 irreducible k-points) to 8 s (32 bands, 480 irreducible k-points) on 4 vCPUs (AMD EPYC), summing to 20 s.", "Together these used 4.1 vCPU-hours."]}}